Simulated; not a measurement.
{"material": "amorphous Sc₀.₈La₀.₂O₁.₅ on GaN", "family": "amorphous insulators on GaN and silicon carbide", "design": {"channel": "GaN", "host": "Sc", "guest": "La", "share": 0.2, "nitrogen": 0}, "what": "one periodic stack of amorphous Sc₀.₈La₀.₂O₁.₅ and GaN(0001), with two interfaces", "formula": "Ga120La9Sc35H18N120O75", "method": "Quenched from the melt with the learned potential PET-MAD, and partly relaxed in r²SCAN with the channel's inner planes held. The barriers use this stack's line-up, HSE06 edges for the channel, and dielectric-dependent PBE0 edges for the vibrating glass. The channel is two mirrored halves, whose backs are capped with hydrogen and face each other across a gap.", "check_against_measurements": {"summary": "Barriers for holes were compared with 18 photoemission values from three groups, mostly of simple oxides on GaN. A change of insulator within one group's values was 0.63 eV off, against 1.03 eV for predicting no change, but among the metal oxides alone it was hardly better than predicting no change. Barriers for electrons failed the same check (1.6 eV off, no better than no change), and oxynitrides, the interface's own dipole and the other properties are unchecked.", "properties": {"barrier for holes": {"bar": "missed, with an error in a change of 0.63 eV, where 0.5 was allowed and predicting no change gives 1.03", "least_change_taken_as_resolved": "0.65 eV"}}, "failed": {"barrier for electrons": "an error in a change of 1.63 eV, against a bar of 0.50 and 1.60 for predicting no change"}}, "known_limit": "Against 12 measured cases on GaN and SiC, ten of this method's conduction edges were within about 0.8 eV, as often high as low. MgO's was about 3 eV too low, and that of an oxide of Al and Ti 1.5 eV too high. So a change in the barrier for electrons between insulators was no better than predicting none.", "caveats": ["By our own rule, a cell is partly crystallised if its cations' strongest Bragg peak is over half a perfect crystal's. Glassy ones have 0.15 to 0.4 of it, and some lie between.", "The hybrid's gaps of these glasses can miss those of real films by about 2 eV either way. Silica's is 9.9 eV against a measured 8.9 (Afanas'ev and Stesmans, 2000), and MgO's barriers on GaN are 2.3 eV for holes and 0.1 for electrons, against a measured 1.2 and 2.8 (Supardan and colleagues, 2019)."], "quench_ps": 13.8, "partly_crystallised": false, "strongest_bragg_peak_of_the_cations": 0.229, "barriers_ev": {"electrons": 1.32, "holes": 1.358}, "r2scan_gap_at_one_k_point_ev": 2.31, "largest_force_left_ev_angstrom": 0.085, "structure_from_learned_potential": {"lattice_angstrom": [[9.567, 5.524, 0.0], [-9.567, 5.524, 0.0], [0.0, 0.0, 45.635]], "sites_fractional": [["Ga", 0.0007, 0.5028, 0.6123], ["Ga", 0.169, 0.8349, 0.6151], ["Ga", 0.9998, 0.0037, 0.6157], ["Ga", 0.1684, 0.3362, 0.6129], ["Ga", 0.3317, 0.6665, 0.6141], ["Ga", 0.331, 0.1642, 0.6154], ["Ga", 0.5089, 0.508, 0.6143], ["Ga", 0.6709, 0.8367, 0.6149], ["Ga", 0.5021, 0.001, 0.6129], ["Ga", 0.664, 0.33, 0.6147], ["Ga", 0.8373, 0.6687, 0.615], ["Ga", 0.8331, 0.1684, 0.6138], ["N", 0.1664, 0.6685, 0.5997], ["N", 0.3334, 0.0007, 0.6005], ["N", 0.1673, 0.1678, 0.6009], ["N", 0.338, 0.5026, 0.6007], ["N", 0.502, 0.8321, 0.6009], ["N", 0.4984, 0.3338, 0.6016], ["N", 0.6737, 0.6728, 0.6003], ["N", 0.8343, 0.0027, 0.6004], ["N", 0.6688, 0.1688, 0.5997], ["N", 0.8309, 0.4989, 0.6008], ["N", 0.0022, 0.8369, 0.6016], ["N", 0.0007, 0.3356, 0.6], ["Ga", 0.1669, 0.6675, 0.5574], ["Ga", 0.3328, 0.9999, 0.5578], ["Ga", 0.1668, 0.1662, 0.558], ["Ga", 0.3341, 0.5005, 0.5578], ["Ga", 0.5006, 0.8329, 0.558], ["Ga", 0.4995, 0.3331, 0.5583], ["Ga", 0.6679, 0.6678, 0.5578], ["Ga", 0.8336, 0.0001, 0.5578], ["Ga", 0.6672, 0.1673, 0.5574], ["Ga", 0.8325, 0.4999, 0.5578], ["Ga", 0.0003, 0.8338, 0.5584], ["Ga", 0.9999, 0.3334, 0.5574], ["N", 0.0, 0.5, 0.5439], ["N", 0.1667, 0.8333, 0.5439], ["N", 0.0, 0.0, 0.5439], ["N", 0.1667, 0.3333, 0.5439], ["N", 0.3333, 0.6667, 0.5439], ["N", 0.3333, 0.1667, 0.5439], ["N", 0.5, 0.5, 0.5439], ["N", 0.6667, 0.8333, 0.5439], ["N", 0.5, 0.0, 0.5439], ["N", 0.6667, 0.3333, 0.5439], ["N", 0.8333, 0.6667, 0.5439], ["N", 0.8333, 0.1667, 0.5439], ["Ga", 0.0, 0.5, 0.501], ["Ga", 0.1667, 0.8333, 0.501], ["Ga", 0.0, 0.0, 0.501], ["Ga", 0.1667, 0.3333, 0.501], ["Ga", 0.3333, 0.6667, 0.501], ["Ga", 0.3333, 0.1667, 0.501], ["Ga", 0.5, 0.5, 0.501], ["Ga", 0.6667, 0.8333, 0.501], ["Ga", 0.5, 0.0, 0.501], ["Ga", 0.6667, 0.3333, 0.501], ["Ga", 0.8333, 0.6667, 0.501], ["Ga", 0.8333, 0.1667, 0.501], ["N", 0.1667, 0.6667, 0.487], ["N", 0.3333, 1.0, 0.487], ["N", 0.1667, 0.1667, 0.487], ["N", 0.3333, 0.5, 0.487], ["N", 0.5, 0.8333, 0.487], ["N", 0.5, 0.3333, 0.487], ["N", 0.6667, 0.6667, 0.487], ["N", 0.8333, 1.0, 0.487], ["N", 0.6667, 0.1667, 0.487], ["N", 0.8333, 0.5, 0.487], ["N", 0.0, 0.8333, 0.487], ["N", 1.0, 0.3333, 0.487], ["Ga", 0.1667, 0.6667, 0.4441], ["Ga", 0.3333, 1.0, 0.4441], ["Ga", 0.1667, 0.1667, 0.4441], ["Ga", 0.3333, 0.5, 0.4441], ["Ga", 0.5, 0.8333, 0.4441], ["Ga", 0.5, 0.3333, 0.4441], ["Ga", 0.6667, 0.6667, 0.4441], ["Ga", 0.8333, 1.0, 0.4441], ["Ga", 0.6667, 0.1667, 0.4441], ["Ga", 0.8333, 0.5, 0.4441], ["Ga", 0.0, 0.8333, 0.4441], ["Ga", 1.0, 0.3333, 0.4441], ["N", 0.0, 0.5, 0.4301], ["N", 0.1667, 0.8333, 0.4301], ["N", 0.0, 0.0, 0.4301], ["N", 0.1667, 0.3333, 0.4301], ["N", 0.3333, 0.6667, 0.4301], ["N", 0.3333, 0.1667, 0.4301], ["N", 0.5, 0.5, 0.4301], ["N", 0.6667, 0.8333, 0.4301], ["N", 0.5, 0.0, 0.4301], ["N", 0.6667, 0.3333, 0.4301], ["N", 0.8333, 0.6667, 0.4301], ["N", 0.8333, 0.1667, 0.4301], ["Ga", 0.0, 0.5, 0.3872], ["Ga", 0.1667, 0.8333, 0.3872], ["Ga", 0.0, 0.0, 0.3872], ["Ga", 0.1667, 0.3333, 0.3872], ["Ga", 0.3333, 0.6667, 0.3872], ["Ga", 0.3333, 0.1667, 0.3872], ["Ga", 0.5, 0.5, 0.3872], ["Ga", 0.6667, 0.8333, 0.3872], ["Ga", 0.5, 0.0, 0.3872], ["Ga", 0.6667, 0.3333, 0.3872], ["Ga", 0.8333, 0.6667, 0.3872], ["Ga", 0.8333, 0.1667, 0.3872], ["N", 0.1667, 0.6667, 0.3732], ["N", 0.3333, 1.0, 0.3732], ["N", 0.1667, 0.1667, 0.3732], ["N", 0.3333, 0.5, 0.3732], ["N", 0.5, 0.8333, 0.3732], ["N", 0.5, 0.3333, 0.3732], ["N", 0.6667, 0.6667, 0.3732], ["N", 0.8333, 1.0, 0.3732], ["N", 0.6667, 0.1667, 0.3732], ["N", 0.8333, 0.5, 0.3732], ["N", 0.0, 0.8333, 0.3732], ["N", 1.0, 0.3333, 0.3732], ["H", 0.3333, 1.0, 0.3508], ["H", 0.1667, 0.1667, 0.3508], ["H", 0.3333, 0.5, 0.3508], ["H", 0.5, 0.8333, 0.3508], ["H", 0.6667, 0.6667, 0.3508], ["H", 0.6667, 0.1667, 0.3508], ["H", 0.8333, 0.5, 0.3508], ["H", 0.0, 0.8333, 0.3508], ["H", 1.0, 0.3333, 0.3508], ["Ga", 0.0006, 0.4963, 0.999], ["Ga", 0.1624, 0.8293, 1.0], ["Ga", 0.0026, 0.001, 0.0008], ["Ga", 0.1688, 0.334, 0.0002], ["Ga", 0.3316, 0.664, 0.9989], ["Ga", 0.3392, 0.1699, 0.0005], ["Ga", 0.5014, 0.5046, 0.0009], ["Ga", 0.6684, 0.8331, 0.9996], ["Ga", 0.4992, 0.9984, 0.0011], ["Ga", 0.6717, 0.3314, 0.0029], ["Ga", 0.8337, 0.669, 0.0012], ["Ga", 0.8345, 0.1659, 0.9983], ["N", 0.1661, 0.6635, 0.0137], ["N", 0.3313, 0.9987, 0.0136], ["N", 0.1701, 0.1672, 0.014], ["N", 0.3341, 0.5003, 0.0145], ["N", 0.4996, 0.8297, 0.0136], ["N", 0.5044, 0.3373, 0.0144], ["N", 0.6676, 0.6689, 0.0148], ["N", 0.8342, 0.0002, 0.0134], ["N", 0.6679, 0.1624, 0.015], ["N", 0.838, 0.5028, 0.0142], ["N", 0.0009, 0.8351, 0.015], ["N", 0.9992, 0.3307, 0.0137], ["Ga", 0.1667, 0.666, 0.0565], ["Ga", 0.3328, 0.9998, 0.0567], ["Ga", 0.1672, 0.167, 0.0568], ["Ga", 0.3334, 0.5003, 0.057], ["Ga", 0.4998, 0.8322, 0.0566], ["Ga", 0.5004, 0.334, 0.0572], ["Ga", 0.6669, 0.6672, 0.0572], ["Ga", 0.8333, 0.0002, 0.0565], ["Ga", 0.6674, 0.1657, 0.0573], ["Ga", 0.835, 0.501, 0.057], ["Ga", 0.0005, 0.8339, 0.0573], ["Ga", 0.9996, 0.3329, 0.0565], ["N", 0.0, 0.5, 0.0709], ["N", 0.1667, 0.8333, 0.0709], ["N", 0.0, 0.0, 0.0709], ["N", 0.1667, 0.3333, 0.0709], ["N", 0.3333, 0.6667, 0.0709], ["N", 0.3333, 0.1667, 0.0709], ["N", 0.5, 0.5, 0.0709], ["N", 0.6667, 0.8333, 0.0709], ["N", 0.5, 0.0, 0.0709], ["N", 0.6667, 0.3333, 0.0709], ["N", 0.8333, 0.6667, 0.0709], ["N", 0.8333, 0.1667, 0.0709], ["Ga", 0.0, 0.5, 0.1138], ["Ga", 0.1667, 0.8333, 0.1138], ["Ga", 0.0, 0.0, 0.1138], ["Ga", 0.1667, 0.3333, 0.1138], ["Ga", 0.3333, 0.6667, 0.1138], ["Ga", 0.3333, 0.1667, 0.1138], ["Ga", 0.5, 0.5, 0.1138], ["Ga", 0.6667, 0.8333, 0.1138], ["Ga", 0.5, 0.0, 0.1138], ["Ga", 0.6667, 0.3333, 0.1138], ["Ga", 0.8333, 0.6667, 0.1138], ["Ga", 0.8333, 0.1667, 0.1138], ["N", 0.1667, 0.6667, 0.1279], ["N", 0.3333, 1.0, 0.1279], ["N", 0.1667, 0.1667, 0.1279], ["N", 0.3333, 0.5, 0.1279], ["N", 0.5, 0.8333, 0.1279], ["N", 0.5, 0.3333, 0.1279], ["N", 0.6667, 0.6667, 0.1279], ["N", 0.8333, 1.0, 0.1279], ["N", 0.6667, 0.1667, 0.1279], ["N", 0.8333, 0.5, 0.1279], ["N", 0.0, 0.8333, 0.1279], ["N", 1.0, 0.3333, 0.1279], ["Ga", 0.1667, 0.6667, 0.1707], ["Ga", 0.3333, 1.0, 0.1707], ["Ga", 0.1667, 0.1667, 0.1707], ["Ga", 0.3333, 0.5, 0.1707], ["Ga", 0.5, 0.8333, 0.1707], ["Ga", 0.5, 0.3333, 0.1707], ["Ga", 0.6667, 0.6667, 0.1707], ["Ga", 0.8333, 1.0, 0.1707], ["Ga", 0.6667, 0.1667, 0.1707], ["Ga", 0.8333, 0.5, 0.1707], ["Ga", 0.0, 0.8333, 0.1707], ["Ga", 1.0, 0.3333, 0.1707], ["N", 0.0, 0.5, 0.1848], ["N", 0.1667, 0.8333, 0.1848], ["N", 0.0, 0.0, 0.1848], ["N", 0.1667, 0.3333, 0.1848], ["N", 0.3333, 0.6667, 0.1848], ["N", 0.3333, 0.1667, 0.1848], ["N", 0.5, 0.5, 0.1848], ["N", 0.6667, 0.8333, 0.1848], ["N", 0.5, 0.0, 0.1848], ["N", 0.6667, 0.3333, 0.1848], ["N", 0.8333, 0.6667, 0.1848], ["N", 0.8333, 0.1667, 0.1848], ["Ga", 0.0, 0.5, 0.2276], ["Ga", 0.1667, 0.8333, 0.2276], ["Ga", 0.0, 0.0, 0.2276], ["Ga", 0.1667, 0.3333, 0.2276], ["Ga", 0.3333, 0.6667, 0.2276], ["Ga", 0.3333, 0.1667, 0.2276], ["Ga", 0.5, 0.5, 0.2276], ["Ga", 0.6667, 0.8333, 0.2276], ["Ga", 0.5, 0.0, 0.2276], ["Ga", 0.6667, 0.3333, 0.2276], ["Ga", 0.8333, 0.6667, 0.2276], ["Ga", 0.8333, 0.1667, 0.2276], ["N", 0.1667, 0.6667, 0.2417], ["N", 0.3333, 1.0, 0.2417], ["N", 0.1667, 0.1667, 0.2417], ["N", 0.3333, 0.5, 0.2417], ["N", 0.5, 0.8333, 0.2417], ["N", 0.5, 0.3333, 0.2417], ["N", 0.6667, 0.6667, 0.2417], ["N", 0.8333, 1.0, 0.2417], ["N", 0.6667, 0.1667, 0.2417], ["N", 0.8333, 0.5, 0.2417], ["N", 0.0, 0.8333, 0.2417], ["N", 1.0, 0.3333, 0.2417], ["H", 0.3333, 1.0, 0.264], ["H", 0.1667, 0.1667, 0.264], ["H", 0.3333, 0.5, 0.264], ["H", 0.5, 0.8333, 0.264], ["H", 0.6667, 0.6667, 0.264], ["H", 0.6667, 0.1667, 0.264], ["H", 0.8333, 0.5, 0.264], ["H", 0.0, 0.8333, 0.264], ["H", 1.0, 0.3333, 0.264], ["Sc", 0.7919, 0.918, 0.8465], ["Sc", 0.4914, 0.6632, 0.934], ["O", 0.9203, 0.421, 0.7077], ["O", 0.1659, 0.8255, 0.6557], ["O", 0.9959, 0.5025, 0.6542], ["O", 0.5494, 0.5514, 0.7598], ["Sc", 0.835, 0.2346, 0.7304], ["O", 0.6756, 0.8362, 0.9573], ["O", 0.4136, 0.9821, 0.7069], ["O", 0.5081, 0.0292, 0.818], ["O", 0.3117, 0.6694, 0.6539], ["O", 0.6427, 0.1499, 0.9113], ["Sc", 0.1635, 0.6567, 0.869], ["Sc", 0.9664, 0.6407, 0.9372], ["Sc", 0.1809, 0.1626, 0.9394], ["O", 0.9506, 0.2405, 0.7644], ["O", 0.498, 0.3551, 0.9021], ["O", 0.9908, 0.4772, 0.9575], ["La", 0.5759, 0.2623, 0.8141], ["Sc", 0.2516, 0.7758, 0.7448], ["O", 0.1565, 0.2731, 0.9066], ["Sc", 0.1863, 0.5697, 0.8076], ["O", 0.4755, 0.4212, 0.8287], ["Sc", 0.0498, 0.9252, 0.8809], ["O", 0.8178, 0.1601, 0.9575], ["O", 0.1978, 0.0229, 0.9107], ["Sc", 0.0057, 0.3347, 0.674], ["Sc", 0.8243, 0.1407, 0.7986], ["La", 0.1043, 0.9476, 0.6896], ["O", 0.9832, 0.1985, 0.7065], ["Sc", 0.8412, 0.0193, 0.6817], ["O", 0.1743, 0.9799, 0.805], ["Sc", 0.4013, 0.4224, 0.7902], ["O", 0.5379, 0.5373, 0.6544], ["O", 0.2785, 0.7724, 0.8114], ["O", 0.591, 0.8225, 0.8358], ["O", 0.8686, 0.1503, 0.8455], ["O", 0.8397, 0.6923, 0.9613], ["O", 0.7001, 0.3557, 0.8593], ["Sc", 0.9343, 0.5994, 0.7386], ["O", 0.8477, 0.8609, 0.7062], ["O", 0.2724, 0.3974, 0.7261], ["O", 0.5857, 0.6531, 0.8912], ["O", 0.7998, 0.3007, 0.8097], ["La", 0.7365, 0.7937, 0.7517], ["O", 0.016, 0.5398, 0.8368], ["O", 0.0845, 0.7426, 0.7141], ["O", 0.3236, 0.6433, 0.9583], ["O", 0.172, 0.3329, 0.9603], ["O", 0.1672, 0.3496, 0.6533], ["Sc", 0.7002, 0.6878, 0.6803], ["La", 0.3362, 0.3864, 0.8722], ["O", 0.0074, 0.0101, 0.9596], ["Sc", 0.4931, 0.8623, 0.8007], ["O", 0.8368, 0.6523, 0.6559], ["O", 0.2735, 0.6588, 0.7122], ["Sc", 0.4648, 0.7332, 0.873], ["Sc", 0.166, 0.4772, 0.9331], ["Sc", 0.8555, 0.8539, 0.9376], ["O", 0.7906, 0.4788, 0.9167], ["O", 0.3525, 0.836, 0.8719], ["Sc", 0.2742, 0.0935, 0.7674], ["Sc", 0.1126, 0.2358, 0.744], ["O", 0.8501, 0.1761, 0.6544], ["Sc", 0.5487, 0.2208, 0.8856], ["O", 0.3594, 0.2004, 0.9597], ["Sc", 0.4841, 0.1439, 0.6772], ["O", 0.6982, 0.0376, 0.7125], ["La", 0.4892, 0.8351, 0.6842], ["La", 0.0014, 0.7355, 0.8102], ["O", 0.1374, 0.7995, 0.9604], ["Sc", 0.3217, 0.9467, 0.8398], ["Sc", 0.6457, 0.0001, 0.9377], ["O", 0.5139, 0.0119, 0.6524], ["O", 0.5178, 0.8393, 0.9121], ["Sc", 0.5867, 0.3876, 0.7387], ["O", 0.7503, 0.5436, 0.7123], ["O", 0.3258, 0.1546, 0.6567], ["O", 0.1496, 0.0786, 0.7346], ["O", 0.944, 0.3357, 0.8944], ["O", 0.1265, 0.6463, 0.9109], ["O", 0.0979, 0.1167, 0.8577], ["Sc", 0.9763, 0.1729, 0.8853], ["O", 0.6664, 0.2489, 0.7447], ["O", 0.3288, 0.5564, 0.9044], ["Sc", 0.0847, 0.0917, 0.8156], ["O", 0.5168, 0.5212, 0.96], ["O", 0.6883, 0.8463, 0.6565], ["O", 0.5547, 0.6765, 0.7095], ["O", 0.2001, 0.2357, 0.7861], ["O", 0.3529, 0.9716, 0.7622], ["O", 0.1205, 0.8179, 0.8569], ["Sc", 0.392, 0.5964, 0.7397], ["Sc", 0.5425, 0.0301, 0.7433], ["O", 0.0832, 0.6277, 0.7692], ["O", 0.4075, 0.1428, 0.8547], ["O", 0.9264, 0.7633, 0.9077], ["O", 0.4534, 0.2786, 0.7726], ["O", 0.9928, 0.0114, 0.6561], ["O", 0.276, 0.5652, 0.8479], ["O", 0.6668, 1.0, 0.7753], ["O", 0.4482, 0.798, 0.7544], ["O", 0.6747, 0.3232, 0.9631], ["O", 0.474, 0.2842, 0.7065], ["La", 0.3087, 0.885, 0.9262], ["O", 0.8656, 0.7875, 0.8463], ["Sc", 0.1554, 0.6657, 0.6776], ["Sc", 0.8147, 0.3194, 0.9327], ["Sc", 0.8722, 0.3446, 0.8516], ["O", 0.3092, 0.5378, 0.782], ["O", 0.8848, 0.9825, 0.8043], ["Sc", 0.5427, 0.369, 0.9449], ["Sc", 0.8105, 0.4764, 0.6761], ["La", 0.7374, 0.5842, 0.879], ["O", 0.8675, 0.969, 0.8949], ["La", 0.3553, 0.3745, 0.6807], ["O", 0.6574, 0.3177, 0.6559], ["O", 0.8718, 0.7, 0.7661], ["O", 0.4886, 0.9796, 0.9612]]}, "structure_after_r2scan": {"lattice_angstrom": [[9.567, 5.524, 0.0], [-9.567, 5.524, 0.0], [0.0, 0.0, 45.635]], "sites_fractional": [["Ga", 0.9993, 0.5014, 0.6128], ["Ga", 0.1677, 0.8343, 0.6152], ["Ga", 0.9983, 0.0026, 0.616], ["Ga", 0.1669, 0.3352, 0.6134], ["Ga", 0.3302, 0.6657, 0.6142], ["Ga", 0.3295, 0.1628, 0.6155], ["Ga", 0.5069, 0.5065, 0.6146], ["Ga", 0.6694, 0.8355, 0.6152], ["Ga", 0.5011, 0.0, 0.613], ["Ga", 0.6622, 0.3285, 0.6149], ["Ga", 0.8361, 0.6679, 0.6154], ["Ga", 0.832, 0.1673, 0.6141], ["N", 0.1647, 0.6676, 0.5999], ["N", 0.3325, 0.9998, 0.6004], ["N", 0.1659, 0.1668, 0.6011], ["N", 0.3365, 0.5017, 0.6007], ["N", 0.5009, 0.8312, 0.6009], ["N", 0.4973, 0.3327, 0.6016], ["N", 0.6724, 0.6715, 0.6006], ["N", 0.8331, 0.0015, 0.6006], ["N", 0.6678, 0.168, 0.5998], ["N", 0.8297, 0.498, 0.601], ["N", 0.0009, 0.836, 0.6017], ["N", 0.9996, 0.3348, 0.6001], ["Ga", 0.1667, 0.6673, 0.5576], ["Ga", 0.3328, 0.9999, 0.5579], ["Ga", 0.1666, 0.1662, 0.5582], ["Ga", 0.3341, 0.5005, 0.558], ["Ga", 0.5005, 0.8329, 0.558], ["Ga", 0.4993, 0.333, 0.5584], ["Ga", 0.6678, 0.6677, 0.558], ["Ga", 0.8334, 1.0, 0.5581], ["Ga", 0.6672, 0.1672, 0.5575], ["Ga", 0.8324, 0.4997, 0.558], ["Ga", 0.0001, 0.8338, 0.5586], ["Ga", 0.9998, 0.3333, 0.5575], ["N", 0.0, 0.5, 0.5439], ["N", 0.1667, 0.8333, 0.5439], ["N", 0.0, 0.0, 0.5439], ["N", 0.1667, 0.3333, 0.5439], ["N", 0.3333, 0.6667, 0.5439], ["N", 0.3333, 0.1667, 0.5439], ["N", 0.5, 0.5, 0.5439], ["N", 0.6667, 0.8333, 0.5439], ["N", 0.5, 0.0, 0.5439], ["N", 0.6667, 0.3333, 0.5439], ["N", 0.8333, 0.6667, 0.5439], ["N", 0.8333, 0.1667, 0.5439], ["Ga", 0.0, 0.5, 0.501], ["Ga", 0.1667, 0.8333, 0.501], ["Ga", 0.0, 0.0, 0.501], ["Ga", 0.1667, 0.3333, 0.501], ["Ga", 0.3333, 0.6667, 0.501], ["Ga", 0.3333, 0.1667, 0.501], ["Ga", 0.5, 0.5, 0.501], ["Ga", 0.6667, 0.8333, 0.501], ["Ga", 0.5, 0.0, 0.501], ["Ga", 0.6667, 0.3333, 0.501], ["Ga", 0.8333, 0.6667, 0.501], ["Ga", 0.8333, 0.1667, 0.501], ["N", 0.1667, 0.6667, 0.487], ["N", 0.3333, 1.0, 0.487], ["N", 0.1667, 0.1667, 0.487], ["N", 0.3333, 0.5, 0.487], ["N", 0.5, 0.8333, 0.487], ["N", 0.5, 0.3333, 0.487], ["N", 0.6667, 0.6667, 0.487], ["N", 0.8333, 1.0, 0.487], ["N", 0.6667, 0.1667, 0.487], ["N", 0.8333, 0.5, 0.487], ["N", 0.0, 0.8333, 0.487], ["N", 1.0, 0.3333, 0.487], ["Ga", 0.1667, 0.6667, 0.4441], ["Ga", 0.3333, 1.0, 0.4441], ["Ga", 0.1667, 0.1667, 0.4441], ["Ga", 0.3333, 0.5, 0.4441], ["Ga", 0.5, 0.8333, 0.4441], ["Ga", 0.5, 0.3333, 0.4441], ["Ga", 0.6667, 0.6667, 0.4441], ["Ga", 0.8333, 1.0, 0.4441], ["Ga", 0.6667, 0.1667, 0.4441], ["Ga", 0.8333, 0.5, 0.4441], ["Ga", 0.0, 0.8333, 0.4441], ["Ga", 1.0, 0.3333, 0.4441], ["N", 0.0, 0.5, 0.4301], ["N", 0.1667, 0.8333, 0.4301], ["N", 0.0, 0.0, 0.4301], ["N", 0.1667, 0.3333, 0.4301], ["N", 0.3333, 0.6667, 0.4301], ["N", 0.3333, 0.1667, 0.4301], ["N", 0.5, 0.5, 0.4301], ["N", 0.6667, 0.8333, 0.4301], ["N", 0.5, 0.0, 0.4301], ["N", 0.6667, 0.3333, 0.4301], ["N", 0.8333, 0.6667, 0.4301], ["N", 0.8333, 0.1667, 0.4301], ["Ga", 0.0, 0.5, 0.3872], ["Ga", 0.1667, 0.8333, 0.3872], ["Ga", 0.0, 0.0, 0.3872], ["Ga", 0.1667, 0.3333, 0.3872], ["Ga", 0.3333, 0.6667, 0.3872], ["Ga", 0.3333, 0.1667, 0.3872], ["Ga", 0.5, 0.5, 0.3872], ["Ga", 0.6667, 0.8333, 0.3872], ["Ga", 0.5, 0.0, 0.3872], ["Ga", 0.6667, 0.3333, 0.3872], ["Ga", 0.8333, 0.6667, 0.3872], ["Ga", 0.8333, 0.1667, 0.3872], ["N", 0.1667, 0.6667, 0.3732], ["N", 0.3333, 1.0, 0.3732], ["N", 0.1667, 0.1667, 0.3732], ["N", 0.3333, 0.5, 0.3732], ["N", 0.5, 0.8333, 0.3732], ["N", 0.5, 0.3333, 0.3732], ["N", 0.6667, 0.6667, 0.3732], ["N", 0.8333, 1.0, 0.3732], ["N", 0.6667, 0.1667, 0.3732], ["N", 0.8333, 0.5, 0.3732], ["N", 0.0, 0.8333, 0.3732], ["N", 1.0, 0.3333, 0.3732], ["H", 0.3333, 1.0, 0.3508], ["H", 0.1667, 0.1667, 0.3508], ["H", 0.3333, 0.5, 0.3508], ["H", 0.5, 0.8333, 0.3508], ["H", 0.6667, 0.6667, 0.3508], ["H", 0.6667, 0.1667, 0.3508], ["H", 0.8333, 0.5, 0.3508], ["H", 0.0, 0.8333, 0.3508], ["H", 1.0, 0.3333, 0.3508], ["Ga", 0.9984, 0.4952, 0.9988], ["Ga", 0.1608, 0.8283, 0.9998], ["Ga", 0.0011, 0.0002, 0.0005], ["Ga", 0.1669, 0.3333, 0.0003], ["Ga", 0.3293, 0.6624, 0.9987], ["Ga", 0.3384, 0.1707, 0.0], ["Ga", 0.5002, 0.5039, 0.0011], ["Ga", 0.6665, 0.8326, 0.9996], ["Ga", 0.4969, 0.9973, 0.0011], ["Ga", 0.6693, 0.3301, 0.0032], ["Ga", 0.8323, 0.6689, 0.0013], ["Ga", 0.832, 0.1649, 0.9982], ["N", 0.1644, 0.6625, 0.0136], ["N", 0.3296, 0.9987, 0.0134], ["N", 0.1687, 0.1665, 0.0139], ["N", 0.3327, 0.4996, 0.0145], ["N", 0.4978, 0.8286, 0.0135], ["N", 0.5029, 0.3369, 0.0146], ["N", 0.6663, 0.6689, 0.0148], ["N", 0.8329, 0.9996, 0.0133], ["N", 0.666, 0.1611, 0.015], ["N", 0.8363, 0.5022, 0.0141], ["N", 0.9998, 0.8348, 0.0149], ["N", 0.9971, 0.3299, 0.0136], ["Ga", 0.1665, 0.6657, 0.0563], ["Ga", 0.3325, 0.9998, 0.0565], ["Ga", 0.167, 0.1667, 0.0567], ["Ga", 0.3331, 0.5003, 0.0569], ["Ga", 0.4996, 0.832, 0.0564], ["Ga", 0.5, 0.334, 0.0572], ["Ga", 0.6667, 0.6674, 0.0572], ["Ga", 0.8331, 0.0002, 0.0563], ["Ga", 0.667, 0.1653, 0.0572], ["Ga", 0.8349, 0.5011, 0.0569], ["Ga", 0.0004, 0.8339, 0.0571], ["Ga", 0.9992, 0.3328, 0.0564], ["N", 0.0, 0.5, 0.0709], ["N", 0.1667, 0.8333, 0.0709], ["N", 0.0, 0.0, 0.0709], ["N", 0.1667, 0.3333, 0.0709], ["N", 0.3333, 0.6667, 0.0709], ["N", 0.3333, 0.1667, 0.0709], ["N", 0.5, 0.5, 0.0709], ["N", 0.6667, 0.8333, 0.0709], ["N", 0.5, 0.0, 0.0709], ["N", 0.6667, 0.3333, 0.0709], ["N", 0.8333, 0.6667, 0.0709], ["N", 0.8333, 0.1667, 0.0709], ["Ga", 0.0, 0.5, 0.1138], ["Ga", 0.1667, 0.8333, 0.1138], ["Ga", 0.0, 0.0, 0.1138], ["Ga", 0.1667, 0.3333, 0.1138], ["Ga", 0.3333, 0.6667, 0.1138], ["Ga", 0.3333, 0.1667, 0.1138], ["Ga", 0.5, 0.5, 0.1138], ["Ga", 0.6667, 0.8333, 0.1138], ["Ga", 0.5, 0.0, 0.1138], ["Ga", 0.6667, 0.3333, 0.1138], ["Ga", 0.8333, 0.6667, 0.1138], ["Ga", 0.8333, 0.1667, 0.1138], ["N", 0.1667, 0.6667, 0.1279], ["N", 0.3333, 1.0, 0.1279], ["N", 0.1667, 0.1667, 0.1279], ["N", 0.3333, 0.5, 0.1279], ["N", 0.5, 0.8333, 0.1279], ["N", 0.5, 0.3333, 0.1279], ["N", 0.6667, 0.6667, 0.1279], ["N", 0.8333, 1.0, 0.1279], ["N", 0.6667, 0.1667, 0.1279], ["N", 0.8333, 0.5, 0.1279], ["N", 0.0, 0.8333, 0.1279], ["N", 1.0, 0.3333, 0.1279], ["Ga", 0.1667, 0.6667, 0.1707], ["Ga", 0.3333, 1.0, 0.1707], ["Ga", 0.1667, 0.1667, 0.1707], ["Ga", 0.3333, 0.5, 0.1707], ["Ga", 0.5, 0.8333, 0.1707], ["Ga", 0.5, 0.3333, 0.1707], ["Ga", 0.6667, 0.6667, 0.1707], ["Ga", 0.8333, 1.0, 0.1707], ["Ga", 0.6667, 0.1667, 0.1707], ["Ga", 0.8333, 0.5, 0.1707], ["Ga", 0.0, 0.8333, 0.1707], ["Ga", 1.0, 0.3333, 0.1707], ["N", 0.0, 0.5, 0.1848], ["N", 0.1667, 0.8333, 0.1848], ["N", 0.0, 0.0, 0.1848], ["N", 0.1667, 0.3333, 0.1848], ["N", 0.3333, 0.6667, 0.1848], ["N", 0.3333, 0.1667, 0.1848], ["N", 0.5, 0.5, 0.1848], ["N", 0.6667, 0.8333, 0.1848], ["N", 0.5, 0.0, 0.1848], ["N", 0.6667, 0.3333, 0.1848], ["N", 0.8333, 0.6667, 0.1848], ["N", 0.8333, 0.1667, 0.1848], ["Ga", 0.0, 0.5, 0.2276], ["Ga", 0.1667, 0.8333, 0.2276], ["Ga", 0.0, 0.0, 0.2276], ["Ga", 0.1667, 0.3333, 0.2276], ["Ga", 0.3333, 0.6667, 0.2276], ["Ga", 0.3333, 0.1667, 0.2276], ["Ga", 0.5, 0.5, 0.2276], ["Ga", 0.6667, 0.8333, 0.2276], ["Ga", 0.5, 0.0, 0.2276], ["Ga", 0.6667, 0.3333, 0.2276], ["Ga", 0.8333, 0.6667, 0.2276], ["Ga", 0.8333, 0.1667, 0.2276], ["N", 0.1667, 0.6667, 0.2417], ["N", 0.3333, 1.0, 0.2417], ["N", 0.1667, 0.1667, 0.2417], ["N", 0.3333, 0.5, 0.2417], ["N", 0.5, 0.8333, 0.2417], ["N", 0.5, 0.3333, 0.2417], ["N", 0.6667, 0.6667, 0.2417], ["N", 0.8333, 1.0, 0.2417], ["N", 0.6667, 0.1667, 0.2417], ["N", 0.8333, 0.5, 0.2417], ["N", 0.0, 0.8333, 0.2417], ["N", 1.0, 0.3333, 0.2417], ["H", 0.3333, 1.0, 0.264], ["H", 0.1667, 0.1667, 0.264], ["H", 0.3333, 0.5, 0.264], ["H", 0.5, 0.8333, 0.264], ["H", 0.6667, 0.6667, 0.264], ["H", 0.6667, 0.1667, 0.264], ["H", 0.8333, 0.5, 0.264], ["H", 0.0, 0.8333, 0.264], ["H", 1.0, 0.3333, 0.264], ["Sc", 0.782, 0.9102, 0.8472], ["Sc", 0.4878, 0.6611, 0.9342], ["O", 0.9121, 0.4171, 0.7082], ["O", 0.1625, 0.8248, 0.6557], ["O", 0.9925, 0.4998, 0.6545], ["O", 0.5406, 0.5478, 0.7601], ["Sc", 0.8264, 0.2287, 0.7306], ["O", 0.6712, 0.8353, 0.9574], ["O", 0.4085, 0.9762, 0.7068], ["O", 0.4986, 0.023, 0.8164], ["O", 0.3083, 0.6678, 0.6538], ["O", 0.6326, 0.1458, 0.9113], ["Sc", 0.1541, 0.6518, 0.8684], ["Sc", 0.9617, 0.6381, 0.9372], ["Sc", 0.1786, 0.1622, 0.9393], ["O", 0.9399, 0.2317, 0.7647], ["O", 0.4876, 0.3537, 0.9015], ["O", 0.9839, 0.4732, 0.9574], ["La", 0.5671, 0.2567, 0.8144], ["Sc", 0.2427, 0.7699, 0.7449], ["O", 0.146, 0.2717, 0.9072], ["Sc", 0.1747, 0.5639, 0.8072], ["O", 0.469, 0.4188, 0.8288], ["Sc", 0.045, 0.9234, 0.881], ["O", 0.8103, 0.1569, 0.9576], ["O", 0.1949, 0.0225, 0.9102], ["Sc", 0.0016, 0.3317, 0.6746], ["Sc", 0.8132, 0.1311, 0.7989], ["La", 0.096, 0.9419, 0.6903], ["O", 0.9752, 0.1945, 0.7068], ["Sc", 0.8362, 0.0156, 0.6818], ["O", 0.1659, 0.9752, 0.8052], ["Sc", 0.3933, 0.4184, 0.7902], ["O", 0.5327, 0.5327, 0.6547], ["O", 0.2714, 0.7668, 0.8111], ["O", 0.5813, 0.8148, 0.8362], ["O", 0.8604, 0.144, 0.8457], ["O", 0.8366, 0.6914, 0.9615], ["O", 0.6919, 0.3515, 0.8597], ["Sc", 0.9263, 0.5923, 0.7387], ["O", 0.8423, 0.8573, 0.7064], ["O", 0.2643, 0.3918, 0.7257], ["O", 0.5938, 0.6664, 0.8932], ["O", 0.7894, 0.292, 0.81], ["La", 0.7269, 0.7879, 0.7521], ["O", 0.0048, 0.5364, 0.8364], ["O", 0.077, 0.737, 0.7142], ["O", 0.3174, 0.6383, 0.9581], ["O", 0.1671, 0.3301, 0.9606], ["O", 0.1625, 0.3457, 0.6536], ["Sc", 0.6945, 0.6825, 0.6808], ["La", 0.3219, 0.3703, 0.8712], ["O", 0.0048, 0.0068, 0.9594], ["Sc", 0.4845, 0.853, 0.8011], ["O", 0.8337, 0.6502, 0.6561], ["O", 0.2672, 0.6546, 0.7121], ["Sc", 0.4542, 0.7239, 0.8737], ["Sc", 0.1613, 0.4707, 0.9325], ["Sc", 0.8503, 0.8506, 0.9371], ["O", 0.7721, 0.473, 0.9184], ["O", 0.3451, 0.8291, 0.8711], ["Sc", 0.2659, 0.09, 0.7675], ["Sc", 0.1046, 0.2322, 0.7443], ["O", 0.847, 0.1745, 0.6546], ["Sc", 0.5385, 0.2173, 0.8858], ["O", 0.359, 0.2051, 0.9595], ["Sc", 0.4796, 0.1389, 0.6774], ["O", 0.6906, 0.0324, 0.7127], ["La", 0.4852, 0.8321, 0.6846], ["La", 0.9909, 0.7309, 0.8103], ["O", 0.1321, 0.7947, 0.9603], ["Sc", 0.3137, 0.9407, 0.8391], ["Sc", 0.6384, 0.9967, 0.9375], ["O", 0.5112, 0.0095, 0.6523], ["O", 0.5054, 0.8347, 0.9125], ["Sc", 0.5807, 0.3815, 0.739], ["O", 0.7417, 0.5379, 0.712], ["O", 0.3228, 0.1515, 0.6566], ["O", 0.1424, 0.0757, 0.7345], ["O", 0.9325, 0.3314, 0.8944], ["O", 0.1198, 0.6394, 0.9106], ["O", 0.0962, 0.1204, 0.8577], ["Sc", 0.9676, 0.17, 0.8853], ["O", 0.6589, 0.2429, 0.7456], ["O", 0.3277, 0.5508, 0.904], ["Sc", 0.0756, 0.0865, 0.8156], ["O", 0.5161, 0.5217, 0.9603], ["O", 0.6837, 0.8422, 0.6567], ["O", 0.5485, 0.6713, 0.7098], ["O", 0.1914, 0.2306, 0.7862], ["O", 0.3414, 0.9667, 0.7612], ["O", 0.1145, 0.8148, 0.8569], ["Sc", 0.3825, 0.5906, 0.7396], ["Sc", 0.5339, 0.0226, 0.744], ["O", 0.0745, 0.6219, 0.7693], ["O", 0.4006, 0.1371, 0.8545], ["O", 0.9231, 0.7595, 0.9077], ["O", 0.4454, 0.2749, 0.7728], ["O", 0.9885, 0.0082, 0.6562], ["O", 0.2628, 0.5568, 0.8477], ["O", 0.6584, 0.9877, 0.7753], ["O", 0.4379, 0.7913, 0.7548], ["O", 0.6676, 0.3172, 0.9636], ["O", 0.4679, 0.2767, 0.707], ["La", 0.3037, 0.8779, 0.9257], ["O", 0.8602, 0.7838, 0.8469], ["Sc", 0.1524, 0.6646, 0.6774], ["Sc", 0.8065, 0.3152, 0.9328], ["Sc", 0.8628, 0.3395, 0.8514], ["O", 0.2958, 0.529, 0.7815], ["O", 0.8748, 0.9749, 0.8051], ["Sc", 0.5474, 0.3747, 0.944], ["Sc", 0.8062, 0.4733, 0.6762], ["La", 0.728, 0.5803, 0.8792], ["O", 0.8659, 0.9674, 0.8952], ["La", 0.3505, 0.3677, 0.681], ["O", 0.6531, 0.3147, 0.656], ["O", 0.8575, 0.6859, 0.7666], ["O", 0.4823, 0.9747, 0.9613]]}, "definitions": "The barrier for holes is the channel's valence edge less the insulator's, and that for electrons is the insulator's conduction edge less the channel's. By our own rule, the glass's valence edge passes over one filled level for every 20 anions, which in oxides usually puts it 0.2 to 0.7 eV under the highest, and with nitrogen can put it further. Its conduction edge passes over up to as many empty levels that are spread over fewer than ten atoms.", "run_times": ["r²SCAN and HSE06 on the channel's crystal (4 atoms): 11 s on 16 vCPUs (Intel Xeon).", "melt, quench and vibrations of the glass with PET-MAD, 6 runs (100 atoms): 1,776 to 2,108 s each on 4 vCPUs (AMD EPYC).", "r²SCAN relaxation of the glass in the DFT code, 6 runs (100 atoms): 140 to 471 s each on 16 vCPUs (AMD EPYC, Intel Xeon).", "levels of the glass in the DFT code, once with HSE06 and twice with dielectric-dependent PBE0, 6 runs (100 atoms): 252 to 599 s each on 16 vCPUs (AMD EPYC, Intel Xeon).", "melt and quench of the insulator on the channel with PET-MAD, 10 runs (287 atoms): 689 to 2,045 s each on 16 vCPUs (AMD EPYC, Intel Xeon).", "r²SCAN relaxation of the stack in the DFT code, 10 runs (377 atoms): 352 to 1,118 s each on 16 vCPUs (AMD EPYC, Intel Xeon)."]}